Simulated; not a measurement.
{"formula": "Li2C2", "space_group": "Immm", "property": "lattice thermal conductivity", "of": {"temperature_K": 300}, "method": {"name": "the phonons' Boltzmann equation with three-phonon, four-phonon and isotope scattering, and wave-like tunnelling between branches, on forces from r²SCAN", "program": "The DFT code, and phono3py 4.13, with our own scripts for the force constants, the four-phonon rates and the isotopes' scattering", "known_error": "In our test of r²SCAN near 300 K on 44 crystals that are bonded in three dimensions, it lay typically 13% above single crystals' measured values and 50% above polycrystals', and one in ten was off by a factor of 2. Our first tests had four-phonon rates from the quartic constants alone. With this record's method, on r²SCAN's or r²SCAN+rVV10's forces from the DFT code, 68 crystals' conductivities near 300 K lay a median of 12% above their measured values, and missed them by a factor of 1.3 on average. Most of those have no molecular ion."}, "notes": ["The conductivity is a mean over directions, for the perfect lattice as it is at 0 K, whether or not that survives to this temperature.", "The force constants were fitted to the forces in 128 randomly displaced supercells, with Born charges found by perturbation theory with r²SCAN.", "The strongest bonds set the cubic forces' share, which says little of a loosely held atom.", "The carriers' medians are weighted by the heat that each mode carries, and that of the free path needn't be the product of the other two. These medians follow whichever modes still carry the heat, so more scattering can raise them.", "Branches are counted from the lowest at each wavevector.", "The phonons' mesh has 3,630 wavevectors, and a listed mode's share of the heat is that of all its equivalent wavevectors together. The modes nearest Γ also stand for the longer waves that the mesh misses, so their shares, and those of the lowest frequencies, depend on the mesh. The four-phonon rates are sampled at random, so the lifetime and share of a mode that is scattered mostly that way can be far off.", "Tunnelling between branches is in the conductivity, and is left out of the shares of the heat and of the medians.", "Wavevectors q are in the reciprocal axes of the conventional cell.", "The remaining notes are on the crystal's structure and ground state.", "The gap in r²SCAN is typically 20 to 30% too narrow, by our tests."], "structure": {"cell": {"a": 3.611, "b": 4.822, "c": 5.358}, "sites": [["Li", "4i", 0, 0, 0.2387], ["C", "4g", 0, 0.3705, 0]], "relaxed_in": "r²SCAN", "starting_structure": "a measured one from the Crystallography Open Database"}, "values": {"conductivity_W_per_m_K": 12, "conductivity_by_axis_W_per_m_K": {"a": 9.4, "b": 16, "c": 9.9}, "isotopically_pure_conductivity_W_per_m_K": 12, "conductivity_in_100_nm_grains_W_per_m_K": 9.7, "conductivity_by_axis_within_one_100_nm_grain_W_per_m_K": {"a": 7.6, "b": 13, "c": 8.3}, "frequency_below_which_heat_is_carried_in_100_nm_grains_cm-1": {"50%": 177, "90%": 313}, "percent_of_heat_by_the_lowest_three_branches_in_100_nm_grains": 81, "lattice_thermal_diffusivity_mm2_per_s": 4.4, "isochoric_heat_capacity_MJ_per_m3_K": 2.65, "heat_carriers": {"median_free_path_nm": 11, "median_speed_km_per_s": 4.6, "median_lifetime_ps": 2.0, "percent_of_heat_capacity_that_carries_half_the_heat": 4.7}, "frequency_below_which_heat_is_carried_cm-1": {"50%": 163, "90%": 301}, "percent_of_heat_by_frequency_cm-1": {"0 to 50": 10, "50 to 100": 16, "100 to 150": 18, "150 to 200": 22, "200 to 250": 15, "250 to 300": 9, "300 to 350": 5, "over 350": 5}, "percent_of_heat_by_branch": {"1": 25, "2": 30, "3": 29, "4": 5, "5": 4, "6": 1, "7 to 12": 6}, "modes_that_carry_the_most_heat": [{"branch": 2, "at": "q = (1/15, 0, 1/11)", "equivalent_wavevectors": 4, "frequency_cm-1": 42, "speed_km_per_s": 5.0, "lifetime_ps": 52, "percent_of_heat": 1.8}, {"branch": 3, "at": "q = (1/15, 1/11, 1/11)", "equivalent_wavevectors": 8, "frequency_cm-1": 80, "speed_km_per_s": 9.0, "lifetime_ps": 6.6, "percent_of_heat": 1.3}, {"branch": 3, "at": "q = (1/15, 1/11, 0)", "equivalent_wavevectors": 4, "frequency_cm-1": 74, "speed_km_per_s": 10, "lifetime_ps": 8.5, "percent_of_heat": 1.3}, {"branch": 3, "at": "q = (0, 0, 1/11)", "equivalent_wavevectors": 2, "frequency_cm-1": 45, "speed_km_per_s": 7.9, "lifetime_ps": 24, "percent_of_heat": 1.1}, {"branch": 1, "at": "q = (1/15, 1/11, 1/11)", "equivalent_wavevectors": 8, "frequency_cm-1": 48, "speed_km_per_s": 4.6, "lifetime_ps": 20, "percent_of_heat": 1.1}, {"branch": 3, "at": "q = (1/15, 0, 0)", "equivalent_wavevectors": 2, "frequency_cm-1": 47, "speed_km_per_s": 7.6, "lifetime_ps": 22, "percent_of_heat": 1.1}, {"branch": 3, "at": "q = (0, 1/11, 1/11)", "equivalent_wavevectors": 4, "frequency_cm-1": 75, "speed_km_per_s": 10, "lifetime_ps": 6.7, "percent_of_heat": 1.0}, {"branch": 3, "at": "q = (0, 1/11, 0)", "equivalent_wavevectors": 2, "frequency_cm-1": 70, "speed_km_per_s": 11, "lifetime_ps": 8.0, "percent_of_heat": 0.8}], "heat_capacity_weighted_anharmonic_linewidth_percent_of_frequency": 2.0, "cubic_forces_at_classical_thermal_displacements_percent_of_harmonic": 23, "four_phonon_percent_of_heat_carrying_phonons_scattering": 19, "tunnelling_percent_of_conductivity": 3}, "ground_state": {"method": "r²SCAN", "program": "dft", "energy_above_hull_meV_per_atom": 11, "magnetic_order": "none"}, "notes_on_the_results": {"notes": ["The isotopes' scattering is by Tamura's formula, with each atom's density of modes from our own sum over 83,333 wavevectors, in place of phono3py's widths.", "The four-phonon rates are our own sum of the golden rule. Beside the quartic constants, their amplitude has the cubic ones in second order, which cancel much of the quartic term where stiff bonds swing.", "Resonances, which the three-phonon rates already count, are subtracted from the four-phonon ones, and a rate that then falls below zero is set to zero.", "The conductivity would be 29% higher without four-phonon scattering, and 3% lower in the relaxation-time approximation.", "Our own correction for the longest sound waves, which phono3py's mesh samples poorly, gives 6% of the conductivity.", "The grains' walls are taken to scatter every phonon. The conductivity in grains includes 0.30 W/(m K) of tunnelling, which was calculated again with the walls' scattering added to the modes' widths. The values by axis within one grain include tunnelling.", "By the fitted force constants, the lowest optical mode at Γ is 297 cm⁻¹, moving the atoms mostly along c, with 100% of its kinetic energy on C; and the lowest mode of the waves that double the cell, at q = (1/2, 0, 1/2), is 138 cm⁻¹, moving the atoms mostly along b, with 71% of its kinetic energy on C and 29% on Li. A mode can be low because its atoms are heavy, so these shares needn't show which atom is held most loosely.", "A separate calculation of its harmonic spectrum, by frozen waves, found no imaginary mode at its own wavevectors."]}, "run_times": {"this_property": ["Drawing of randomly displaced supercells: 2 s on 4 vCPUs (AMD EPYC).", "r²SCAN single point, 128 runs: from 5 s (16 atoms, 24 k-points) to 12 s (32 atoms, 18 k-points) on 4 vCPUs (AMD EPYC), summing to 18 min.", "r²SCAN single point, 4 runs (32 atoms): from 6 s (36 k-points) to 10 s (48 k-points) on 16 vCPUs (AMD EPYC), summing to 32 s.", "r²SCAN DFPT permittivity and Born charges with their ground state (4 atoms, 256 k-points, further k-points of its own for the field's response): 7 s on 4 vCPUs (AMD EPYC).", "phono3py and our own script, phonon Boltzmann transport with three-phonon scattering and randomly sampled four-phonon processes, after a fit of force constants to given forces (4 atoms, 3,630 three-phonon q-points): 14 min on 16 vCPUs (AMD EPYC).", "Together these used 5.1 vCPU-hours."]}}